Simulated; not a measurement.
{"material": "amorphous Sc₀.₉Ba₀.₁O₁.₄₅ on GaN", "family": "amorphous insulators on GaN and silicon carbide", "design": {"channel": "GaN", "host": "Sc", "guest": "Ba", "share": 0.1, "nitrogen": 0}, "what": "one periodic stack of amorphous Sc₀.₉Ba₀.₁O₁.₄₅ and GaN(0001), with two interfaces", "formula": "Ba5Ga120Sc40H18N120O74", "method": "Quenched from the melt with the learned potential PET-MAD, and partly relaxed in r²SCAN with the channel's inner planes held. The barriers use this stack's line-up, HSE06 edges for the channel, and dielectric-dependent PBE0 edges for the vibrating glass. The channel is two mirrored halves, whose backs are capped with hydrogen and face each other across a gap.", "check_against_measurements": {"summary": "Barriers for holes were compared with 18 photoemission values from three groups, mostly of simple oxides on GaN. A change of insulator within one group's values was 0.63 eV off, against 1.03 eV for predicting no change, but among the metal oxides alone it was hardly better than predicting no change. Barriers for electrons failed the same check (1.6 eV off, no better than no change), and oxynitrides, the interface's own dipole and the other properties are unchecked.", "properties": {"barrier for holes": {"bar": "missed, with an error in a change of 0.63 eV, where 0.5 was allowed and predicting no change gives 1.03", "least_change_taken_as_resolved": "0.65 eV"}}, "failed": {"barrier for electrons": "an error in a change of 1.63 eV, against a bar of 0.50 and 1.60 for predicting no change"}}, "known_limit": "Against 12 measured cases on GaN and SiC, ten of this method's conduction edges were within about 0.8 eV, as often high as low. MgO's was about 3 eV too low, and that of an oxide of Al and Ti 1.5 eV too high. So a change in the barrier for electrons between insulators was no better than predicting none.", "caveats": ["By our own rule, a cell is partly crystallised if its cations' strongest Bragg peak is over half a perfect crystal's. Glassy ones have 0.15 to 0.4 of it, and some lie between.", "The hybrid's gaps of these glasses can miss those of real films by about 2 eV either way. Silica's is 9.9 eV against a measured 8.9 (Afanas'ev and Stesmans, 2000), and MgO's barriers on GaN are 2.3 eV for holes and 0.1 for electrons, against a measured 1.2 and 2.8 (Supardan and colleagues, 2019)."], "quench_ps": 13.8, "partly_crystallised": false, "strongest_bragg_peak_of_the_cations": 0.265, "barriers_ev": {"electrons": 1.939, "holes": 0.787}, "r2scan_gap_at_one_k_point_ev": 2.294, "largest_force_left_ev_angstrom": 0.078, "structure_from_learned_potential": {"lattice_angstrom": [[9.567, 5.524, 0.0], [-9.567, 5.524, 0.0], [0.0, 0.0, 46.846]], "sites_fractional": [["Ga", 0.0027, 0.4976, 0.5981], ["Ga", 0.169, 0.8327, 0.5998], ["Ga", 0.0067, 0.0016, 0.5996], ["Ga", 0.1763, 0.3382, 0.5998], ["Ga", 0.3396, 0.6647, 0.6001], ["Ga", 0.3383, 0.1668, 0.5998], ["Ga", 0.5008, 0.4939, 0.5978], ["Ga", 0.6679, 0.8311, 0.5878], ["Ga", 0.5032, 0.002, 0.6001], ["Ga", 0.669, 0.3313, 0.5992], ["Ga", 0.8382, 0.6661, 0.6005], ["Ga", 0.8404, 0.1683, 0.5992], ["N", 0.1725, 0.6666, 0.5862], ["N", 0.3353, 0.9979, 0.5855], ["N", 0.172, 0.1687, 0.5856], ["N", 0.3393, 0.5024, 0.5845], ["N", 0.5015, 0.8345, 0.5848], ["N", 0.5032, 0.3294, 0.5845], ["N", 0.6706, 0.6641, 0.585], ["N", 0.8377, 0.9995, 0.5851], ["N", 0.6715, 0.1648, 0.5856], ["N", 0.8348, 0.4993, 0.5852], ["N", 0.0021, 0.8327, 0.5858], ["N", 0.0065, 0.3331, 0.585], ["Ga", 0.1673, 0.6668, 0.5441], ["Ga", 0.3331, 0.9998, 0.5439], ["Ga", 0.1681, 0.1675, 0.544], ["Ga", 0.3334, 0.5, 0.5434], ["Ga", 0.4966, 0.8336, 0.5425], ["Ga", 0.5, 0.3316, 0.5433], ["Ga", 0.6674, 0.6629, 0.5424], ["Ga", 0.8372, 0.0035, 0.5424], ["Ga", 0.6671, 0.1664, 0.5439], ["Ga", 0.8332, 0.4994, 0.5437], ["Ga", 0.0004, 0.8331, 0.544], ["Ga", 0.0015, 0.3337, 0.5436], ["N", 0.0, 0.5, 0.5298], ["N", 0.1667, 0.8333, 0.5298], ["N", 0.0, 0.0, 0.5298], ["N", 0.1667, 0.3333, 0.5298], ["N", 0.3333, 0.6667, 0.5298], ["N", 0.3333, 0.1667, 0.5298], ["N", 0.5, 0.5, 0.5298], ["N", 0.6667, 0.8333, 0.5298], ["N", 0.5, 0.0, 0.5298], ["N", 0.6667, 0.3333, 0.5298], ["N", 0.8333, 0.6667, 0.5298], ["N", 0.8333, 0.1667, 0.5298], ["Ga", 0.0, 0.5, 0.488], ["Ga", 0.1667, 0.8333, 0.488], ["Ga", 0.0, 0.0, 0.488], ["Ga", 0.1667, 0.3333, 0.488], ["Ga", 0.3333, 0.6667, 0.488], ["Ga", 0.3333, 0.1667, 0.488], ["Ga", 0.5, 0.5, 0.488], ["Ga", 0.6667, 0.8333, 0.488], ["Ga", 0.5, 0.0, 0.488], ["Ga", 0.6667, 0.3333, 0.488], ["Ga", 0.8333, 0.6667, 0.488], ["Ga", 0.8333, 0.1667, 0.488], ["N", 0.1667, 0.6667, 0.4744], ["N", 0.3333, 1.0, 0.4744], ["N", 0.1667, 0.1667, 0.4744], ["N", 0.3333, 0.5, 0.4744], ["N", 0.5, 0.8333, 0.4744], ["N", 0.5, 0.3333, 0.4744], ["N", 0.6667, 0.6667, 0.4744], ["N", 0.8333, 1.0, 0.4744], ["N", 0.6667, 0.1667, 0.4744], ["N", 0.8333, 0.5, 0.4744], ["N", 0.0, 0.8333, 0.4744], ["N", 1.0, 0.3333, 0.4744], ["Ga", 0.1667, 0.6667, 0.4326], ["Ga", 0.3333, 1.0, 0.4326], ["Ga", 0.1667, 0.1667, 0.4326], ["Ga", 0.3333, 0.5, 0.4326], ["Ga", 0.5, 0.8333, 0.4326], ["Ga", 0.5, 0.3333, 0.4326], ["Ga", 0.6667, 0.6667, 0.4326], ["Ga", 0.8333, 1.0, 0.4326], ["Ga", 0.6667, 0.1667, 0.4326], ["Ga", 0.8333, 0.5, 0.4326], ["Ga", 0.0, 0.8333, 0.4326], ["Ga", 1.0, 0.3333, 0.4326], ["N", 0.0, 0.5, 0.4189], ["N", 0.1667, 0.8333, 0.4189], ["N", 0.0, 0.0, 0.4189], ["N", 0.1667, 0.3333, 0.4189], ["N", 0.3333, 0.6667, 0.4189], ["N", 0.3333, 0.1667, 0.4189], ["N", 0.5, 0.5, 0.4189], ["N", 0.6667, 0.8333, 0.4189], ["N", 0.5, 0.0, 0.4189], ["N", 0.6667, 0.3333, 0.4189], ["N", 0.8333, 0.6667, 0.4189], ["N", 0.8333, 0.1667, 0.4189], ["Ga", 0.0, 0.5, 0.3772], ["Ga", 0.1667, 0.8333, 0.3772], ["Ga", 0.0, 0.0, 0.3772], ["Ga", 0.1667, 0.3333, 0.3772], ["Ga", 0.3333, 0.6667, 0.3772], ["Ga", 0.3333, 0.1667, 0.3772], ["Ga", 0.5, 0.5, 0.3772], ["Ga", 0.6667, 0.8333, 0.3772], ["Ga", 0.5, 0.0, 0.3772], ["Ga", 0.6667, 0.3333, 0.3772], ["Ga", 0.8333, 0.6667, 0.3772], ["Ga", 0.8333, 0.1667, 0.3772], ["N", 0.1667, 0.6667, 0.3635], ["N", 0.3333, 1.0, 0.3635], ["N", 0.1667, 0.1667, 0.3635], ["N", 0.3333, 0.5, 0.3635], ["N", 0.5, 0.8333, 0.3635], ["N", 0.5, 0.3333, 0.3635], ["N", 0.6667, 0.6667, 0.3635], ["N", 0.8333, 1.0, 0.3635], ["N", 0.6667, 0.1667, 0.3635], ["N", 0.8333, 0.5, 0.3635], ["N", 0.0, 0.8333, 0.3635], ["N", 1.0, 0.3333, 0.3635], ["H", 0.3333, 1.0, 0.3417], ["H", 0.1667, 0.1667, 0.3417], ["H", 0.3333, 0.5, 0.3417], ["H", 0.5, 0.8333, 0.3417], ["H", 0.6667, 0.6667, 0.3417], ["H", 0.6667, 0.1667, 0.3417], ["H", 0.8333, 0.5, 0.3417], ["H", 0.0, 0.8333, 0.3417], ["H", 1.0, 0.3333, 0.3417], ["Ga", 0.0002, 0.503, 0.9983], ["Ga", 0.1682, 0.837, 0.9988], ["Ga", 0.9986, 0.0028, 0.0016], ["Ga", 0.1659, 0.3369, 0.0008], ["Ga", 0.3316, 0.6674, 0.0011], ["Ga", 0.3314, 0.1701, 0.9995], ["Ga", 0.4996, 0.5034, 0.9995], ["Ga", 0.6616, 0.8335, 0.0007], ["Ga", 0.4976, 0.006, 0.0008], ["Ga", 0.6661, 0.3376, 0.9997], ["Ga", 0.8346, 0.67, 0.0008], ["Ga", 0.8293, 0.1713, 0.0005], ["N", 0.1647, 0.6683, 0.0133], ["N", 0.3309, 0.0043, 0.0137], ["N", 0.1649, 0.1699, 0.0141], ["N", 0.3341, 0.5019, 0.014], ["N", 0.4975, 0.8369, 0.0138], ["N", 0.4998, 0.3368, 0.0134], ["N", 0.667, 0.6696, 0.0136], ["N", 0.8292, 0.0017, 0.0134], ["N", 0.6639, 0.1715, 0.0143], ["N", 0.8343, 0.5026, 0.013], ["N", 0.9998, 0.8359, 0.0139], ["N", 0.998, 0.3364, 0.0134], ["Ga", 0.166, 0.6669, 0.0551], ["Ga", 0.3328, 0.0006, 0.0552], ["Ga", 0.1671, 0.1673, 0.0556], ["Ga", 0.3339, 0.5002, 0.0556], ["Ga", 0.4997, 0.8339, 0.0555], ["Ga", 0.5001, 0.3337, 0.0551], ["Ga", 0.6668, 0.6669, 0.0554], ["Ga", 0.8328, 0.0003, 0.0554], ["Ga", 0.6663, 0.1675, 0.0557], ["Ga", 0.8339, 0.5001, 0.0551], ["Ga", 0.0005, 0.8336, 0.0555], ["Ga", 0.9999, 0.3341, 0.0552], ["N", 0.0, 0.5, 0.0691], ["N", 0.1667, 0.8333, 0.0691], ["N", 0.0, 0.0, 0.0691], ["N", 0.1667, 0.3333, 0.0691], ["N", 0.3333, 0.6667, 0.0691], ["N", 0.3333, 0.1667, 0.0691], ["N", 0.5, 0.5, 0.0691], ["N", 0.6667, 0.8333, 0.0691], ["N", 0.5, 0.0, 0.0691], ["N", 0.6667, 0.3333, 0.0691], ["N", 0.8333, 0.6667, 0.0691], ["N", 0.8333, 0.1667, 0.0691], ["Ga", 0.0, 0.5, 0.1109], ["Ga", 0.1667, 0.8333, 0.1109], ["Ga", 0.0, 0.0, 0.1109], ["Ga", 0.1667, 0.3333, 0.1109], ["Ga", 0.3333, 0.6667, 0.1109], ["Ga", 0.3333, 0.1667, 0.1109], ["Ga", 0.5, 0.5, 0.1109], ["Ga", 0.6667, 0.8333, 0.1109], ["Ga", 0.5, 0.0, 0.1109], ["Ga", 0.6667, 0.3333, 0.1109], ["Ga", 0.8333, 0.6667, 0.1109], ["Ga", 0.8333, 0.1667, 0.1109], ["N", 0.1667, 0.6667, 0.1245], ["N", 0.3333, 1.0, 0.1245], ["N", 0.1667, 0.1667, 0.1245], ["N", 0.3333, 0.5, 0.1245], ["N", 0.5, 0.8333, 0.1245], ["N", 0.5, 0.3333, 0.1245], ["N", 0.6667, 0.6667, 0.1245], ["N", 0.8333, 1.0, 0.1245], ["N", 0.6667, 0.1667, 0.1245], ["N", 0.8333, 0.5, 0.1245], ["N", 0.0, 0.8333, 0.1245], ["N", 1.0, 0.3333, 0.1245], ["Ga", 0.1667, 0.6667, 0.1663], ["Ga", 0.3333, 1.0, 0.1663], ["Ga", 0.1667, 0.1667, 0.1663], ["Ga", 0.3333, 0.5, 0.1663], ["Ga", 0.5, 0.8333, 0.1663], ["Ga", 0.5, 0.3333, 0.1663], ["Ga", 0.6667, 0.6667, 0.1663], ["Ga", 0.8333, 1.0, 0.1663], ["Ga", 0.6667, 0.1667, 0.1663], ["Ga", 0.8333, 0.5, 0.1663], ["Ga", 0.0, 0.8333, 0.1663], ["Ga", 1.0, 0.3333, 0.1663], ["N", 0.0, 0.5, 0.18], ["N", 0.1667, 0.8333, 0.18], ["N", 0.0, 0.0, 0.18], ["N", 0.1667, 0.3333, 0.18], ["N", 0.3333, 0.6667, 0.18], ["N", 0.3333, 0.1667, 0.18], ["N", 0.5, 0.5, 0.18], ["N", 0.6667, 0.8333, 0.18], ["N", 0.5, 0.0, 0.18], ["N", 0.6667, 0.3333, 0.18], ["N", 0.8333, 0.6667, 0.18], ["N", 0.8333, 0.1667, 0.18], ["Ga", 0.0, 0.5, 0.2218], ["Ga", 0.1667, 0.8333, 0.2218], ["Ga", 0.0, 0.0, 0.2218], ["Ga", 0.1667, 0.3333, 0.2218], ["Ga", 0.3333, 0.6667, 0.2218], ["Ga", 0.3333, 0.1667, 0.2218], ["Ga", 0.5, 0.5, 0.2218], ["Ga", 0.6667, 0.8333, 0.2218], ["Ga", 0.5, 0.0, 0.2218], ["Ga", 0.6667, 0.3333, 0.2218], ["Ga", 0.8333, 0.6667, 0.2218], ["Ga", 0.8333, 0.1667, 0.2218], ["N", 0.1667, 0.6667, 0.2354], ["N", 0.3333, 1.0, 0.2354], ["N", 0.1667, 0.1667, 0.2354], ["N", 0.3333, 0.5, 0.2354], ["N", 0.5, 0.8333, 0.2354], ["N", 0.5, 0.3333, 0.2354], ["N", 0.6667, 0.6667, 0.2354], ["N", 0.8333, 1.0, 0.2354], ["N", 0.6667, 0.1667, 0.2354], ["N", 0.8333, 0.5, 0.2354], ["N", 0.0, 0.8333, 0.2354], ["N", 1.0, 0.3333, 0.2354], ["H", 0.3333, 1.0, 0.2572], ["H", 0.1667, 0.1667, 0.2572], ["H", 0.3333, 0.5, 0.2572], ["H", 0.5, 0.8333, 0.2572], ["H", 0.6667, 0.6667, 0.2572], ["H", 0.6667, 0.1667, 0.2572], ["H", 0.8333, 0.5, 0.2572], ["H", 0.0, 0.8333, 0.2572], ["H", 1.0, 0.3333, 0.2572], ["Sc", 0.674, 0.3834, 0.7815], ["Sc", 0.4952, 0.3499, 0.9372], ["O", 0.6608, 0.8321, 0.7562], ["O", 0.7343, 0.11, 0.7481], ["O", 0.5069, 0.4806, 0.636], ["O", 0.7885, 0.5082, 0.8522], ["Sc", 0.4054, 0.087, 0.832], ["O", 0.6471, 0.8239, 0.96], ["O", 0.8418, 0.0918, 0.866], ["O", 0.935, 0.8799, 0.853], ["O", 0.6008, 0.6256, 0.6821], ["O", 0.3292, 0.202, 0.9609], ["Sc", 0.1593, 0.188, 0.939], ["Sc", 0.8457, 0.5059, 0.9336], ["Sc", 0.0202, 0.8524, 0.9393], ["O", 0.9927, 0.6955, 0.9093], ["O", 0.3273, 0.3139, 0.9099], ["O", 0.644, 0.9953, 0.9179], ["Ba", 0.6764, 0.6333, 0.7358], ["Sc", 0.0006, 0.5291, 0.7658], ["O", 0.1648, 0.3488, 0.9611], ["Sc", 0.6929, 0.3305, 0.7165], ["O", 0.9527, 0.1441, 0.8083], ["Sc", 0.0518, 0.0574, 0.8296], ["O", 0.8083, 0.4875, 0.7473], ["O", 0.1614, 0.6812, 0.6874], ["Sc", 0.8128, 0.0077, 0.9414], ["Sc", 0.9811, 0.5254, 0.8278], ["Ba", 0.3744, 0.679, 0.7855], ["O", 0.1404, 0.1307, 0.6876], ["Sc", 0.5407, 0.0696, 0.7757], ["O", 0.4368, 0.2663, 0.856], ["Sc", 0.909, 0.1766, 0.7225], ["O", 0.8323, 0.4876, 0.6842], ["O", 0.4501, 0.9105, 0.7487], ["O", 0.3701, 0.481, 0.8397], ["O", 0.112, 0.4908, 0.7976], ["O", 0.9897, 0.1208, 0.7539], ["O", 0.6674, 0.0332, 0.8036], ["Sc", 0.8356, 0.3128, 0.6612], ["O", 0.8413, 0.6732, 0.96], ["O", 0.3218, 0.9731, 0.8705], ["O", 0.8252, 0.8494, 0.9142], ["O", 0.543, 0.3313, 0.6919], ["Ba", 0.7112, 0.8775, 0.6574], ["O", 0.4974, 0.9913, 0.6393], ["O", 0.9582, 0.3648, 0.8514], ["O", 0.5816, 0.4982, 0.7865], ["O", 0.5225, 0.5188, 0.9601], ["O", 0.296, 0.4765, 0.7008], ["Sc", 0.1792, 0.8737, 0.7891], ["Sc", 0.9534, 0.0092, 0.8866], ["O", 0.8005, 0.1601, 0.9617], ["Sc", 0.685, 0.6732, 0.9381], ["O", 0.2048, 0.3604, 0.6388], ["O", 0.3717, 0.9229, 0.8045], ["Sc", 0.2671, 0.3812, 0.8734], ["Sc", 0.9004, 0.6905, 0.8698], ["Sc", 0.9388, 0.2833, 0.8896], ["O", 0.3489, 0.7648, 0.9056], ["O", 0.2047, 0.9317, 0.7488], ["Sc", 0.3205, 0.1384, 0.8895], ["Sc", 0.8078, 0.1991, 0.8292], ["O", 0.3258, 0.9884, 0.6866], ["Sc", 0.468, 0.8419, 0.9409], ["O", 0.6643, 0.3174, 0.6387], ["Sc", 0.7978, 0.0132, 0.776], ["O", 0.8634, 0.1692, 0.6382], ["Sc", 0.1437, 0.505, 0.7099], ["Sc", 0.9952, 0.6372, 0.6606], ["O", 0.5008, 0.2224, 0.8013], ["Sc", 0.2812, 0.8414, 0.7236], ["Sc", 0.056, 0.2071, 0.6609], ["O", 0.1467, 0.4351, 0.8992], ["O", 0.1623, 0.8444, 0.9603], ["Sc", 0.4223, 0.375, 0.8117], ["O", 0.3764, 0.6788, 0.6392], ["O", 0.6697, 0.3451, 0.9593], ["O", 0.677, 0.5168, 0.913], ["O", 0.0138, 0.0155, 0.6387], ["O", 0.9859, 0.4874, 0.6372], ["O", 0.7938, 0.9928, 0.7016], ["Sc", 0.3956, 0.5311, 0.6641], ["O", 0.1312, 0.0131, 0.9106], ["O", 0.0747, 0.6931, 0.856], ["Sc", 0.6118, 0.9291, 0.7237], ["O", 0.0035, 0.504, 0.9578], ["O", 0.5682, 0.2346, 0.7495], ["O", 0.4935, 0.0104, 0.9613], ["O", 0.1415, 0.1746, 0.8638], ["O", 0.9764, 0.1528, 0.9167], ["O", 0.0216, 0.679, 0.7943], ["Sc", 0.5053, 0.157, 0.6656], ["Sc", 0.1978, 0.7885, 0.889], ["O", 0.512, 0.2086, 0.9097], ["O", 0.9912, 0.3159, 0.6875], ["Sc", 0.6441, 0.3323, 0.8738], ["O", 0.3434, 0.1488, 0.6388], ["O", 0.1876, 0.6514, 0.7439], ["O", 0.6274, 0.1707, 0.8515], ["O", 0.6811, 0.1844, 0.6889], ["O", 0.4636, 0.828, 0.694], ["O", 0.9943, 0.009, 0.9617], ["O", 0.1576, 0.8242, 0.6397], ["Ba", 0.5654, 0.9207, 0.8669], ["O", 0.2739, 0.3353, 0.7823], ["Sc", 0.6476, 0.1681, 0.9363], ["Sc", 0.1735, 0.5087, 0.9397], ["Sc", 0.6596, 0.4974, 0.6628], ["O", 0.0228, 0.3747, 0.7436], ["O", 0.8011, 0.3351, 0.9076], ["Sc", 0.181, 0.0145, 0.6615], ["Sc", 0.085, 0.3054, 0.7805], ["Ba", 0.2887, 0.1931, 0.7339], ["O", 0.8348, 0.658, 0.6399], ["Sc", 0.3436, 0.8226, 0.6624], ["O", 0.332, 0.6632, 0.9615], ["O", 0.2003, 0.0342, 0.8134], ["O", 0.8303, 0.3654, 0.8006]]}, "structure_after_r2scan": {"lattice_angstrom": [[9.567, 5.524, 0.0], [-9.567, 5.524, 0.0], [0.0, 0.0, 46.846]], "sites_fractional": [["Ga", 0.0009, 0.4954, 0.5986], ["Ga", 0.167, 0.8308, 0.5999], ["Ga", 0.0055, 0.9999, 0.5997], ["Ga", 0.1749, 0.3363, 0.6001], ["Ga", 0.3376, 0.6625, 0.6003], ["Ga", 0.3368, 0.1649, 0.6], ["Ga", 0.4994, 0.4921, 0.5981], ["Ga", 0.667, 0.8299, 0.5883], ["Ga", 0.5012, 0.9998, 0.6004], ["Ga", 0.6674, 0.3294, 0.5996], ["Ga", 0.8363, 0.6639, 0.6007], ["Ga", 0.8386, 0.1664, 0.5993], ["N", 0.1706, 0.6647, 0.5864], ["N", 0.3339, 0.9962, 0.5855], ["N", 0.1711, 0.1673, 0.5856], ["N", 0.3379, 0.5007, 0.5847], ["N", 0.4999, 0.8326, 0.5849], ["N", 0.5019, 0.3278, 0.5847], ["N", 0.6691, 0.6625, 0.5851], ["N", 0.8369, 0.9983, 0.585], ["N", 0.6697, 0.1632, 0.5857], ["N", 0.8336, 0.4975, 0.5853], ["N", 0.0005, 0.8309, 0.5858], ["N", 0.0053, 0.3315, 0.5852], ["Ga", 0.1671, 0.6666, 0.5443], ["Ga", 0.333, 0.9997, 0.5441], ["Ga", 0.1682, 0.1676, 0.5442], ["Ga", 0.3332, 0.4999, 0.5436], ["Ga", 0.4965, 0.8335, 0.5428], ["Ga", 0.4999, 0.3314, 0.5436], ["Ga", 0.6673, 0.6627, 0.5426], ["Ga", 0.8371, 0.0033, 0.5426], ["Ga", 0.6668, 0.1664, 0.5441], ["Ga", 0.8331, 0.4993, 0.544], ["Ga", 0.0002, 0.8329, 0.5442], ["Ga", 0.0015, 0.3337, 0.5438], ["N", 0.0, 0.5, 0.5298], ["N", 0.1667, 0.8333, 0.5298], ["N", 0.0, 0.0, 0.5298], ["N", 0.1667, 0.3333, 0.5298], ["N", 0.3333, 0.6667, 0.5298], ["N", 0.3333, 0.1667, 0.5298], ["N", 0.5, 0.5, 0.5298], ["N", 0.6667, 0.8333, 0.5298], ["N", 0.5, 0.0, 0.5298], ["N", 0.6667, 0.3333, 0.5298], ["N", 0.8333, 0.6667, 0.5298], ["N", 0.8333, 0.1667, 0.5298], ["Ga", 0.0, 0.5, 0.488], ["Ga", 0.1667, 0.8333, 0.488], ["Ga", 0.0, 0.0, 0.488], ["Ga", 0.1667, 0.3333, 0.488], ["Ga", 0.3333, 0.6667, 0.488], ["Ga", 0.3333, 0.1667, 0.488], ["Ga", 0.5, 0.5, 0.488], ["Ga", 0.6667, 0.8333, 0.488], ["Ga", 0.5, 0.0, 0.488], ["Ga", 0.6667, 0.3333, 0.488], ["Ga", 0.8333, 0.6667, 0.488], ["Ga", 0.8333, 0.1667, 0.488], ["N", 0.1667, 0.6667, 0.4744], ["N", 0.3333, 1.0, 0.4744], ["N", 0.1667, 0.1667, 0.4744], ["N", 0.3333, 0.5, 0.4744], ["N", 0.5, 0.8333, 0.4744], ["N", 0.5, 0.3333, 0.4744], ["N", 0.6667, 0.6667, 0.4744], ["N", 0.8333, 1.0, 0.4744], ["N", 0.6667, 0.1667, 0.4744], ["N", 0.8333, 0.5, 0.4744], ["N", 0.0, 0.8333, 0.4744], ["N", 1.0, 0.3333, 0.4744], ["Ga", 0.1667, 0.6667, 0.4326], ["Ga", 0.3333, 1.0, 0.4326], ["Ga", 0.1667, 0.1667, 0.4326], ["Ga", 0.3333, 0.5, 0.4326], ["Ga", 0.5, 0.8333, 0.4326], ["Ga", 0.5, 0.3333, 0.4326], ["Ga", 0.6667, 0.6667, 0.4326], ["Ga", 0.8333, 1.0, 0.4326], ["Ga", 0.6667, 0.1667, 0.4326], ["Ga", 0.8333, 0.5, 0.4326], ["Ga", 0.0, 0.8333, 0.4326], ["Ga", 1.0, 0.3333, 0.4326], ["N", 0.0, 0.5, 0.4189], ["N", 0.1667, 0.8333, 0.4189], ["N", 0.0, 0.0, 0.4189], ["N", 0.1667, 0.3333, 0.4189], ["N", 0.3333, 0.6667, 0.4189], ["N", 0.3333, 0.1667, 0.4189], ["N", 0.5, 0.5, 0.4189], ["N", 0.6667, 0.8333, 0.4189], ["N", 0.5, 0.0, 0.4189], ["N", 0.6667, 0.3333, 0.4189], ["N", 0.8333, 0.6667, 0.4189], ["N", 0.8333, 0.1667, 0.4189], ["Ga", 0.0, 0.5, 0.3772], ["Ga", 0.1667, 0.8333, 0.3772], ["Ga", 0.0, 0.0, 0.3772], ["Ga", 0.1667, 0.3333, 0.3772], ["Ga", 0.3333, 0.6667, 0.3772], ["Ga", 0.3333, 0.1667, 0.3772], ["Ga", 0.5, 0.5, 0.3772], ["Ga", 0.6667, 0.8333, 0.3772], ["Ga", 0.5, 0.0, 0.3772], ["Ga", 0.6667, 0.3333, 0.3772], ["Ga", 0.8333, 0.6667, 0.3772], ["Ga", 0.8333, 0.1667, 0.3772], ["N", 0.1667, 0.6667, 0.3635], ["N", 0.3333, 1.0, 0.3635], ["N", 0.1667, 0.1667, 0.3635], ["N", 0.3333, 0.5, 0.3635], ["N", 0.5, 0.8333, 0.3635], ["N", 0.5, 0.3333, 0.3635], ["N", 0.6667, 0.6667, 0.3635], ["N", 0.8333, 1.0, 0.3635], ["N", 0.6667, 0.1667, 0.3635], ["N", 0.8333, 0.5, 0.3635], ["N", 0.0, 0.8333, 0.3635], ["N", 1.0, 0.3333, 0.3635], ["H", 0.3333, 1.0, 0.3417], ["H", 0.1667, 0.1667, 0.3417], ["H", 0.3333, 0.5, 0.3417], ["H", 0.5, 0.8333, 0.3417], ["H", 0.6667, 0.6667, 0.3417], ["H", 0.6667, 0.1667, 0.3417], ["H", 0.8333, 0.5, 0.3417], ["H", 0.0, 0.8333, 0.3417], ["H", 1.0, 0.3333, 0.3417], ["Ga", 0.9993, 0.5022, 0.998], ["Ga", 0.1665, 0.8357, 0.9988], ["Ga", 0.9971, 0.0017, 0.0014], ["Ga", 0.1644, 0.3364, 0.0002], ["Ga", 0.3301, 0.6657, 0.0016], ["Ga", 0.3297, 0.1693, 0.9994], ["Ga", 0.498, 0.5019, 0.9995], ["Ga", 0.6602, 0.8319, 0.0006], ["Ga", 0.4956, 0.0043, 0.0008], ["Ga", 0.6643, 0.3358, 0.9996], ["Ga", 0.8334, 0.6686, 0.0007], ["Ga", 0.8277, 0.1696, 0.0002], ["N", 0.1632, 0.6672, 0.0135], ["N", 0.3294, 0.0034, 0.0137], ["N", 0.1634, 0.1694, 0.0139], ["N", 0.3326, 0.5001, 0.0141], ["N", 0.4965, 0.8358, 0.0139], ["N", 0.4986, 0.3357, 0.0134], ["N", 0.6659, 0.6682, 0.0136], ["N", 0.8279, 0.0007, 0.0134], ["N", 0.6625, 0.1702, 0.0142], ["N", 0.8332, 0.5013, 0.0128], ["N", 0.9985, 0.8349, 0.0139], ["N", 0.9965, 0.3355, 0.0132], ["Ga", 0.1656, 0.6667, 0.0551], ["Ga", 0.3325, 0.0005, 0.0552], ["Ga", 0.1668, 0.1673, 0.0554], ["Ga", 0.3335, 0.4997, 0.0555], ["Ga", 0.4997, 0.8339, 0.0555], ["Ga", 0.4999, 0.3335, 0.055], ["Ga", 0.6666, 0.6667, 0.0553], ["Ga", 0.8326, 0.0002, 0.0553], ["Ga", 0.6661, 0.1673, 0.0555], ["Ga", 0.8337, 0.4998, 0.0549], ["Ga", 0.0002, 0.8335, 0.0553], ["Ga", 0.9996, 0.334, 0.055], ["N", 0.0, 0.5, 0.0691], ["N", 0.1667, 0.8333, 0.0691], ["N", 0.0, 0.0, 0.0691], ["N", 0.1667, 0.3333, 0.0691], ["N", 0.3333, 0.6667, 0.0691], ["N", 0.3333, 0.1667, 0.0691], ["N", 0.5, 0.5, 0.0691], ["N", 0.6667, 0.8333, 0.0691], ["N", 0.5, 0.0, 0.0691], ["N", 0.6667, 0.3333, 0.0691], ["N", 0.8333, 0.6667, 0.0691], ["N", 0.8333, 0.1667, 0.0691], ["Ga", 0.0, 0.5, 0.1109], ["Ga", 0.1667, 0.8333, 0.1109], ["Ga", 0.0, 0.0, 0.1109], ["Ga", 0.1667, 0.3333, 0.1109], ["Ga", 0.3333, 0.6667, 0.1109], ["Ga", 0.3333, 0.1667, 0.1109], ["Ga", 0.5, 0.5, 0.1109], ["Ga", 0.6667, 0.8333, 0.1109], ["Ga", 0.5, 0.0, 0.1109], ["Ga", 0.6667, 0.3333, 0.1109], ["Ga", 0.8333, 0.6667, 0.1109], ["Ga", 0.8333, 0.1667, 0.1109], ["N", 0.1667, 0.6667, 0.1245], ["N", 0.3333, 1.0, 0.1245], ["N", 0.1667, 0.1667, 0.1245], ["N", 0.3333, 0.5, 0.1245], ["N", 0.5, 0.8333, 0.1245], ["N", 0.5, 0.3333, 0.1245], ["N", 0.6667, 0.6667, 0.1245], ["N", 0.8333, 1.0, 0.1245], ["N", 0.6667, 0.1667, 0.1245], ["N", 0.8333, 0.5, 0.1245], ["N", 0.0, 0.8333, 0.1245], ["N", 1.0, 0.3333, 0.1245], ["Ga", 0.1667, 0.6667, 0.1663], ["Ga", 0.3333, 1.0, 0.1663], ["Ga", 0.1667, 0.1667, 0.1663], ["Ga", 0.3333, 0.5, 0.1663], ["Ga", 0.5, 0.8333, 0.1663], ["Ga", 0.5, 0.3333, 0.1663], ["Ga", 0.6667, 0.6667, 0.1663], ["Ga", 0.8333, 1.0, 0.1663], ["Ga", 0.6667, 0.1667, 0.1663], ["Ga", 0.8333, 0.5, 0.1663], ["Ga", 0.0, 0.8333, 0.1663], ["Ga", 1.0, 0.3333, 0.1663], ["N", 0.0, 0.5, 0.18], ["N", 0.1667, 0.8333, 0.18], ["N", 0.0, 0.0, 0.18], ["N", 0.1667, 0.3333, 0.18], ["N", 0.3333, 0.6667, 0.18], ["N", 0.3333, 0.1667, 0.18], ["N", 0.5, 0.5, 0.18], ["N", 0.6667, 0.8333, 0.18], ["N", 0.5, 0.0, 0.18], ["N", 0.6667, 0.3333, 0.18], ["N", 0.8333, 0.6667, 0.18], ["N", 0.8333, 0.1667, 0.18], ["Ga", 0.0, 0.5, 0.2218], ["Ga", 0.1667, 0.8333, 0.2218], ["Ga", 0.0, 0.0, 0.2218], ["Ga", 0.1667, 0.3333, 0.2218], ["Ga", 0.3333, 0.6667, 0.2218], ["Ga", 0.3333, 0.1667, 0.2218], ["Ga", 0.5, 0.5, 0.2218], ["Ga", 0.6667, 0.8333, 0.2218], ["Ga", 0.5, 0.0, 0.2218], ["Ga", 0.6667, 0.3333, 0.2218], ["Ga", 0.8333, 0.6667, 0.2218], ["Ga", 0.8333, 0.1667, 0.2218], ["N", 0.1667, 0.6667, 0.2354], ["N", 0.3333, 1.0, 0.2354], ["N", 0.1667, 0.1667, 0.2354], ["N", 0.3333, 0.5, 0.2354], ["N", 0.5, 0.8333, 0.2354], ["N", 0.5, 0.3333, 0.2354], ["N", 0.6667, 0.6667, 0.2354], ["N", 0.8333, 1.0, 0.2354], ["N", 0.6667, 0.1667, 0.2354], ["N", 0.8333, 0.5, 0.2354], ["N", 0.0, 0.8333, 0.2354], ["N", 1.0, 0.3333, 0.2354], ["H", 0.3333, 1.0, 0.2572], ["H", 0.1667, 0.1667, 0.2572], ["H", 0.3333, 0.5, 0.2572], ["H", 0.5, 0.8333, 0.2572], ["H", 0.6667, 0.6667, 0.2572], ["H", 0.6667, 0.1667, 0.2572], ["H", 0.8333, 0.5, 0.2572], ["H", 0.0, 0.8333, 0.2572], ["H", 1.0, 0.3333, 0.2572], ["Sc", 0.6646, 0.3719, 0.7818], ["Sc", 0.4898, 0.3453, 0.9368], ["O", 0.6471, 0.8166, 0.7578], ["O", 0.7203, 0.0931, 0.7485], ["O", 0.5034, 0.4783, 0.6362], ["O", 0.7839, 0.4979, 0.8526], ["Sc", 0.3987, 0.0724, 0.8321], ["O", 0.6443, 0.8197, 0.9602], ["O", 0.8341, 0.0815, 0.8663], ["O", 0.9342, 0.8735, 0.853], ["O", 0.5942, 0.6182, 0.6832], ["O", 0.3245, 0.1999, 0.961], ["Sc", 0.155, 0.1861, 0.9386], ["Sc", 0.8407, 0.4997, 0.9334], ["Sc", 0.0154, 0.8483, 0.939], ["O", 0.9865, 0.6896, 0.9091], ["O", 0.3218, 0.3079, 0.9095], ["O", 0.6367, 0.9883, 0.9178], ["Ba", 0.6829, 0.6327, 0.7361], ["Sc", 0.9915, 0.5162, 0.7661], ["O", 0.1616, 0.3487, 0.9607], ["Sc", 0.6853, 0.3237, 0.7168], ["O", 0.943, 0.1306, 0.8083], ["Sc", 0.0497, 0.0496, 0.8292], ["O", 0.8003, 0.4772, 0.7479], ["O", 0.1532, 0.6759, 0.6878], ["Sc", 0.8076, 0.0023, 0.9409], ["Sc", 0.9763, 0.5136, 0.8278], ["Ba", 0.3668, 0.6657, 0.7856], ["O", 0.1366, 0.1254, 0.6878], ["Sc", 0.5328, 0.0578, 0.7756], ["O", 0.4307, 0.2558, 0.8553], ["Sc", 0.8944, 0.1629, 0.7224], ["O", 0.8277, 0.4824, 0.6845], ["O", 0.4378, 0.8961, 0.7492], ["O", 0.3652, 0.4735, 0.8403], ["O", 0.1033, 0.4758, 0.7975], ["O", 0.9751, 0.1061, 0.7536], ["O", 0.6585, 0.0214, 0.804], ["Sc", 0.8313, 0.3083, 0.6613], ["O", 0.8378, 0.67, 0.9601], ["O", 0.3182, 0.9635, 0.8713], ["O", 0.8214, 0.8439, 0.9145], ["O", 0.5366, 0.3238, 0.6919], ["Ba", 0.6988, 0.875, 0.6575], ["O", 0.4934, 0.9847, 0.6395], ["O", 0.9536, 0.353, 0.8514], ["O", 0.5713, 0.4855, 0.7871], ["O", 0.5202, 0.5146, 0.9603], ["O", 0.2839, 0.4691, 0.7005], ["Sc", 0.1737, 0.8608, 0.7895], ["Sc", 0.9487, 0.0019, 0.8862], ["O", 0.7953, 0.154, 0.9616], ["Sc", 0.6815, 0.6678, 0.9379], ["O", 0.2013, 0.3557, 0.639], ["O", 0.3652, 0.9089, 0.8051], ["Sc", 0.2569, 0.3731, 0.8734], ["Sc", 0.8971, 0.6822, 0.8691], ["Sc", 0.9311, 0.2747, 0.8898], ["O", 0.3346, 0.7467, 0.9073], ["O", 0.1946, 0.9195, 0.7492], ["Sc", 0.3145, 0.1311, 0.8889], ["Sc", 0.801, 0.1878, 0.8293], ["O", 0.3207, 0.9829, 0.6865], ["Sc", 0.4639, 0.836, 0.941], ["O", 0.66, 0.3126, 0.6389], ["Sc", 0.7874, 0.9994, 0.7766], ["O", 0.8583, 0.1643, 0.6382], ["Sc", 0.1299, 0.4941, 0.7099], ["Sc", 0.9885, 0.6325, 0.6608], ["O", 0.4959, 0.2086, 0.8015], ["Sc", 0.2702, 0.829, 0.7236], ["Sc", 0.0524, 0.2015, 0.661], ["O", 0.1383, 0.4257, 0.8996], ["O", 0.1572, 0.8406, 0.9605], ["Sc", 0.4139, 0.3615, 0.8128], ["O", 0.3706, 0.6738, 0.6394], ["O", 0.665, 0.34, 0.9593], ["O", 0.6722, 0.511, 0.9134], ["O", 0.0128, 0.0135, 0.6386], ["O", 0.9819, 0.4834, 0.6374], ["O", 0.7795, 0.976, 0.7024], ["Sc", 0.3892, 0.5257, 0.6646], ["O", 0.1266, 0.0088, 0.9107], ["O", 0.0707, 0.6814, 0.8563], ["Sc", 0.5979, 0.9102, 0.7249], ["O", 0.0011, 0.5027, 0.9577], ["O", 0.5594, 0.2239, 0.7494], ["O", 0.4887, 0.0046, 0.9614], ["O", 0.1373, 0.166, 0.8636], ["O", 0.9714, 0.1461, 0.9164], ["O", 0.0161, 0.6665, 0.795], ["Sc", 0.501, 0.1504, 0.6659], ["Sc", 0.1906, 0.779, 0.8894], ["O", 0.5056, 0.2028, 0.9097], ["O", 0.9823, 0.3049, 0.6876], ["Sc", 0.6378, 0.3219, 0.8735], ["O", 0.3413, 0.1448, 0.6389], ["O", 0.1769, 0.6391, 0.7441], ["O", 0.6215, 0.1592, 0.8521], ["O", 0.6782, 0.1803, 0.6891], ["O", 0.4521, 0.8186, 0.6943], ["O", 0.9906, 0.0058, 0.9617], ["O", 0.153, 0.8195, 0.6397], ["Ba", 0.5592, 0.9105, 0.8664], ["O", 0.2592, 0.3119, 0.7843], ["Sc", 0.6409, 0.1618, 0.936], ["Sc", 0.1732, 0.5117, 0.939], ["Sc", 0.6534, 0.4922, 0.6633], ["O", 0.0096, 0.3611, 0.7435], ["O", 0.7941, 0.3279, 0.9077], ["Sc", 0.1782, 0.011, 0.6616], ["Sc", 0.074, 0.2903, 0.7801], ["Ba", 0.2855, 0.183, 0.7346], ["O", 0.8297, 0.6534, 0.64], ["Sc", 0.3348, 0.8161, 0.6625], ["O", 0.3301, 0.66, 0.9624], ["O", 0.1967, 0.0211, 0.8141], ["O", 0.8222, 0.355, 0.8011]]}, "definitions": "The barrier for holes is the channel's valence edge less the insulator's, and that for electrons is the insulator's conduction edge less the channel's. By our own rule, the glass's valence edge passes over one filled level for every 20 anions, which in oxides usually puts it 0.2 to 0.7 eV under the highest, and with nitrogen can put it further. Its conduction edge passes over up to as many empty levels that are spread over fewer than ten atoms.", "run_times": ["r²SCAN and HSE06 on the channel's crystal (4 atoms): 11 s on 16 vCPUs (Intel Xeon).", "melt, quench and vibrations of the glass with PET-MAD, 6 runs (103 atoms): 1,893 to 2,039 s each on 4 vCPUs (AMD EPYC).", "r²SCAN relaxation of the glass in the DFT code, 6 runs (103 atoms): 103 to 408 s each on 16 vCPUs (AMD EPYC).", "levels of the glass in the DFT code, once with HSE06 and twice with dielectric-dependent PBE0, 6 runs (103 atoms): 281 to 485 s each on 16 vCPUs (AMD EPYC).", "melt and quench of the insulator on the channel with PET-MAD, 10 runs (287 atoms): 832 to 2,219 s each on 16 vCPUs (AMD EPYC, Intel Xeon).", "r²SCAN relaxation of the stack in the DFT code, 10 runs (377 atoms): 445 to 1,213 s each on 16 vCPUs (AMD EPYC, Intel Xeon)."]}